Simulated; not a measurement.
{"formula": "Cu3Ta7O19", "space_group": "P6_3/m", "property": "core-level shift in X-ray photoemission", "of": {"line": "Ta 4f", "reference": "tantalum, in space group 229"}, "method": {"name": "r²SCAN without spin–orbit coupling, with a core electron taken out of one atom in a supercell of 174 atoms, and the valence electrons relaxed (ΔSCF). Our own script subtracts the reference crystal's result", "program": "VASP 6.6.1, with our DFT code and pydefect 0.10.1 for a charged supercell's images", "known_error": "In our tests on 16 lines of oxides with a gap, 11 shifts were 0.4 to 1.5 eV above the measured ones, by 1.1 on average, and the others, which were Ti's and those of the narrow-gap Bi₂O₂Se, were up to 0.8 below them."}, "notes": ["The hole leaves the supercell charged. The screening part includes a correction of +0.22 eV for its periodic images, with the electrons' permittivity of 5.9 to 6.3 that our DFT code gives in r²SCAN.", "Counted from the valence band's top, as the known error's measurements of such crystals are too, a shift tells as much of that top as of the atom's charge. Counted from the Fermi level, as most spectra are, the line would lie higher by up to that top's real distance from the conduction band. The top is r²SCAN's, whose error differs between kinds of state, so a small shift between two crystals with unlike tops may be the functional's.", "The sites of Ta are numbered as the structure lists them, and a value without a site is the mean over its atoms.", "A positive shift is a higher binding energy than the reference's. The initial-state part is from the level's depth in the ground state, and the screening part is positive where the hole is screened less well than in the reference. Satellites, vibrations and surfaces are left out.", "The level's depth is from the crystal's own cell, and the screening part from two runs of the supercell with the same settings, with the hole and without. There the hole's atom is a species of its own, and the others may have softer PAW files.", "The reference was calculated at its measured structure.", "The remaining notes are on the crystal's structure and ground state.", "r²SCAN binds monovalent Cu in oxides too weakly against divalent Cu and the metal, by about 0.1 eV for each Cu atom in our test against measurement. So it makes Cu₂O unstable against CuO and Cu, though the real one is stable.", "r²SCAN puts Cu's and Ag's filled d levels too high, so such a compound's gap is typically 0.8 to 1.5 eV too narrow, and can close."], "values": {"binding_energy_from_the_valence_band_top_eV": 25.33, "binding_energy_shift_eV": 3.73, "initial_state_part_eV": 2.29, "screening_part_eV": 1.44, "binding_energy_from_the_valence_band_top_by_site_eV": {"Ta1": 25.33, "Ta2": 25.33}, "binding_energy_shift_by_site_eV": {"Ta1": 3.73, "Ta2": 3.73}, "initial_state_part_by_site_eV": {"Ta1": 2.49, "Ta2": 2.26}, "screening_part_by_site_eV": {"Ta1": 1.24, "Ta2": 1.47}, "counted_from": "the valence band's top", "reference_counted_from": "the Fermi level"}, "structure": {"cell": {"a": 6.229, "c": 20.213}, "sites": [["Cu", "6g", 0.5, 0, 0], ["Ta", "2b", 0, 0, 0], ["Ta", "12i", 0.0295, 0.3354, 0.1566], ["O", "4e", 0, 0, 0.1623], ["O", "4f", "1/3", "2/3", 0.1376], ["O", "6h", 0.0749, 0.362, 0.25], ["O", "12i", 0.029, 0.2773, 0.0563], ["O", "12i", 0.0855, 0.4196, 0.6543]], "relaxed_in": "r²SCAN", "starting_structure": "a calculated one from the Materials Project"}, "ground_state": {"method": "r²SCAN", "program": "our DFT code", "energy_above_hull_meV_per_atom": 20, "magnetic_order": "none"}, "run_times": {"this_property": ["Our DFT code, r²SCAN DFPT permittivity and Born charges with their ground state (58 atoms, 50 k-points, further k-points of its own for the field's response): 2.8 min on 16 vCPUs (AMD EPYC).", "pydefect, image-charge correction: 2 s on 4 vCPUs (AMD EPYC).", "Its runs, timed or not, include those on its reference."]}}